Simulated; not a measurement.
{"formula": "NaRhCl4", "space_group": "C2/c", "property": "Bader charges", "method": {"name": "r²SCAN+rVV10, with Bader's analysis of the density", "program": "our DFT code", "known_error": "In our tests on over 100 crystals, our DFT code's and VASP's mean charges of an element differed by 0.01 e in the median, and by about 0.3 e at most, in perchlorates, where our DFT code's match a calculation with all the electrons."}, "notes": ["Sites are numbered by element in the order of the structure's list, and are given only where an element's atoms differ by 0.05 e or more.", "A Bader charge is not an oxidation state: in a salt it's usually smaller, and in an alloy it also counts how the atoms share the space.", "Our own script averages the atoms' charges, and gives any maximum of the density on a bond between two like atoms of a non-metal or metalloid to those atoms.", "The remaining notes are on the crystal's structure and ground state.", "In our tests on compounds of Rh, Ir, Pd, Pt or Au with oxygen or a halogen, the gap in r²SCAN+rVV10 was typically 30 to 50% narrower than HSE06's, which may itself be too wide."], "structure": {"cell": {"a": 7.127, "b": 15.106, "c": 6, "beta": 120.18}, "sites": [["Na", "4e", 0, 0.1912, 0.25], ["Rh", "4e", 0, 0.4421, 0.25], ["Cl", "8f", 0.2125, 0.447, 0.7007], ["Cl", "8f", 0.2246, 0.3339, 0.2311]], "relaxed_in": "r²SCAN+rVV10", "starting_structure": "a calculated one from the Alexandria database"}, "values": {"mean_charges_e": {"Na": 0.88, "Rh": 1.02, "Cl": -0.48}, "charges_of_unlike_sites_e": {"Cl1": -0.41, "Cl2": -0.55}, "mean_basin_volumes_Å3": {"Na": 9.2, "Rh": 13.2, "Cl": 29.1}}, "ground_state": {"method": "r²SCAN+rVV10", "program": "our DFT code", "energy_above_hull_meV_per_atom": 47, "magnetic_order": "none"}, "run_times": {"this_property": ["Our DFT code, r²SCAN+rVV10 single point with Bader charges (12 atoms, 144 k-points): 16 s on 16 vCPUs (Intel Xeon)."]}}